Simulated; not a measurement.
{"formula": "Na2HgO2", "space_group": "I4/mmm", "property": "point defect", "of": {"defect": "Cl on O's site"}, "method": {"name": "HSE06 supercell at one k-point, with the atoms held where r²SCAN left them after a search in PBEsol, and corrected for its size", "program": "VASP 6.6.1, with our DFT code for the band gap and the permittivities, and pydefect 0.10.1 for the correction"}, "notes": ["Charges from +1 to −1 were calculated, in a supercell of 60 atoms whose images lie 9.8 Å apart. There, at one mean-value k-point, away from Γ, VASP relaxed twelve defect structures with PBEsol, and then, with r²SCAN, the best at each charge that the defect held. A relaxation stops, often at its first step in the second functional, once it is predicted to gain under 4 meV more in the first or 8 meV in the second, and that gain is counted. One that runs out of steps may have up to 50 meV left. The size correction (after Kumagai and Oba) uses a static permittivity of 5.8 to 7.3 by axis.", "Only the nearest neighbours are listed, so longer bonds may be left out.", "The remaining notes are on the crystal's structure and ground state.", "The gap in r²SCAN is typically 20 to 30% too narrow, by our tests."], "caution": "Some of these results are doubtful; see the notes after them.", "structure": {"cell": {"a": 3.388, "c": 13.296}, "sites": [["Na", "4e", 0, 0, 0.3229], ["Hg", "2a", 0, 0, 0], ["O", "4e", 0, 0, 0.1487]], "relaxed_in": "r²SCAN", "starting_structure": "a measured one from the Crystallography Open Database"}, "values": {"host_band_gap_eV": 2.96, "stable_charges": [1, 0, -1], "transition_levels": [{"charges": "+1/0", "above_valence_band_eV": 2.01, "below_conduction_band_eV": 0.95}, {"charges": "0/-1", "above_valence_band_eV": 2.49, "below_conduction_band_eV": 0.47}]}, "ground_state": {"method": "r²SCAN", "program": "our DFT code", "energy_above_hull_meV_per_atom": 0, "magnetic_order": "none"}, "notes_on_the_results": {"notes": ["VASP then ran HSE06 on three of the defect's structures and on the perfect cell, with the atoms held. Those are the states that were stable in r²SCAN or might become so, and the hybrid hasn't tested any other charge. The valence-band top is the perfect cell's highest level, moved by r²SCAN's step from its k-point to the true top, and the gap of 3.0 eV is HSE06's by our DFT code. These values leave out spin–orbit coupling, which narrows the ground state's gap by 0.09 eV.", "As the Fermi level rises through the gap, the defect's charge goes from +1 to 0, then −1. (+1/0) lies 2.01 eV above the valence-band top and 0.95 eV below the conduction-band bottom. (0/−1) lies 2.49 eV above the valence-band top and 0.47 eV below the conduction-band bottom.", "Counting from the valence-band top, the study from r²SCAN's energies, in the same gap, has (+1/0) at 1.88 eV; (0/−1) at 2.41 eV.", "At a charge of +1, it has 1 Hg at 2.31 Å and 5 Na at 2.60 to 2.68 Å, where O had 1 Hg at 1.98 Å and 5 Na at 2.32 to 2.43 Å. At a charge of 0, with one unpaired electron and 67% of the atoms' spin on one O and one Hg, it has 5 Na at 2.52 to 2.70 Å and 1 Hg at 2.64 Å, where O had 1 Hg at 1.98 Å and 5 Na at 2.32 to 2.43 Å, and one Hg atom has moved 0.9 Å off its site. At a charge of −1, it has 5 Na at 2.50 to 2.71 Å and 1 Hg at 2.78 Å, where O had 1 Hg at 1.98 Å and 5 Na at 2.32 to 2.43 Å, and one Hg atom has moved 1.2 Å off its site.", "HSE06 often makes so wide a gap too narrow, by a few tenths of an eV or, in the widest, by over 2 eV, so levels may lie further from one edge or both than is given, and one just inside the true gap may be missed.", "The remaining notes are on the crystal's structure and ground state.", "Learned potentials relaxed some other structures of this formula and put them higher, and DFT didn't calculate them, so one may still be lower."], "on_the_method": {"known_error": "Twenty donors' levels were 0.13 eV from measured ones on average, but the eight deeper than 0.1 eV were 0.3 off and the worst 1.2."}}, "run_times": {"this_property": ["Our DFT code, r²SCAN single point (5 atoms, 147 k-points): 3 s on 4 vCPUs (AMD EPYC).", "Our DFT code, HSE06 single point with band energies, 2 runs (5 atoms, 147 k-points): 14 s (bands at 1 k-point) and 19 s (bands at 2 k-points) on 16 vCPUs (AMD EPYC).", "Our DFT code, r²SCAN single point with band energies (5 atoms, 243 k-points, bands at 4 k-points): 5 s on 4 vCPUs (AMD EPYC).", "Our DFT code, r²SCAN DFPT Γ-point phonons, permittivity and Born charges with their ground state (5 atoms, 243 k-points, further k-points of its own for the field's response): 24 s on 4 vCPUs (AMD EPYC).", "pydefect, finite-size charge corrections, 13 runs: 2 to 3 s each on 4 vCPUs (AMD EPYC), summing to 33 s.", "Its runs, timed or not, include those on the perfect crystal, and the semilocal search for the defect's structures."]}}